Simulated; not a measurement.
{"formula": "C8H18N4O3", "space_group": "C2/c", "property": "band gap", "method": {"name": "HSE06, without phonons or spin–orbit coupling, but for the values that name the coupling", "program": "dft", "known_error": "In our tests on crystals of molecules or rare-gas atoms, HSE06's gap was 2 to 4.6 eV narrower than our G₀W₀'s and 3.8 narrower than one measured band gap, though 0.3 above one edge of absorption."}, "notes": ["Coordinates of k are in the reciprocal axes of the conventional cell."], "values": {"band_gap_eV": 6.26, "gap_type": "indirect", "valence_top_at": "zone-boundary point k = (0.5, 0.5, 0)", "conduction_bottom_at": "Γ", "least_direct_gap_eV": 6.43, "least_direct_gap_at": "Γ", "band_gap_with_spin_orbit_eV": 6.26}, "structure": {"cell": {"a": 18.894, "b": 4.6, "c": 12.362, "beta": 115.49}, "sites": [["C", "8f", 0.0655, 0.1716, 0.0597], ["C", "8f", 0.1302, 0.0773, 0.4566], ["C", "8f", 0.145, 0.2243, 0.164], ["C", "8f", 0.2076, 0.0208, 0.5638], ["H", "8f", 0.0016, 0.4666, 0.1898], ["H", "8f", 0.0181, 0.0291, 0.6595], ["H", "8f", 0.0506, 0.3584, -0.0017], ["H", "8f", 0.1178, 0.0986, 0.8903], ["H", "8f", 0.132, 0.2835, 0.4139], ["H", "8f", 0.1442, 0.432, 0.2062], ["H", "8f", 0.1585, 0.0478, 0.23], ["H", "8f", 0.222, 0.2042, 0.6265], ["H", "8f", 0.254, -0.0091, 0.5348], ["O", "4e", 0, 0.6047, 0.25], ["O", "8f", 0.2045, 0.2418, 0.1233], ["N", "8f", 0.0055, 0.1471, 0.1029], ["N", "8f", 0.0689, 0.0971, 0.4982]], "relaxed_in": "r²SCAN+rVV10", "starting_structure": "a measured one from the Crystallography Open Database"}, "ground_state": {"method": "r²SCAN+rVV10", "program": "dft", "energy_above_hull_meV_per_atom": 242, "band_gap_eV": 5.1, "magnetic_order": "none"}, "notes_on_the_results": {"notes": ["Spin–orbit coupling doesn't change the gap in r²SCAN on this structure, and so is taken not to change HSE06's.", "The remaining notes are on the crystal's structure and ground state.", "Its volume ends 5% smaller than in the measured structure from which it began. The calculation leaves out thermal and zero-point expansion."]}, "run_times": {"this_property": ["HSE06 single point with band energies (66 atoms, 16 k-points, bands at 4 k-points): 17 s on 16 vCPUs (AMD EPYC).", "r²SCAN single point, 2 runs (66 atoms): 4 s (24 k-points) and 16 s (96 k-points) on 16 vCPUs (AMD EPYC).", "r²SCAN single point with band energies, 3 runs (66 atoms, 24 k-points): from 6 s (bands at 15 k-points) to 10 s (bands at 62 k-points) on 16 vCPUs (AMD EPYC), summing to 23 s.", "r²SCAN+SOC single point with band energies (66 atoms, 24 k-points, with a search for the band edges over many further k-points): 18 s on 16 vCPUs (AMD EPYC).", "Together these used 21 vCPU-minutes.", "Of these, the runs added for a study of the band edges with spin–orbit coupling (methods run: r²SCAN, r²SCAN+SOC) used 16 vCPU-minutes.", "A calculation may also rest on runs that weren't added for it."]}}